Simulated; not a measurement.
{"formula": "Rb2HgNpCl6", "space_group": "R3", "property": "magnetic ground state among collinear orders", "method": {"name": "r²SCAN+U (U = 1 eV on Np)", "program": "dft", "known_error": "Our tests don't give its error for the magnetic order of a compound of Np or Pu, and it can choose the wrong order, or give one to a crystal that really has none."}, "notes": ["The moments are spins alone, and a site's is that within a sphere whose radius is about 0.4 of its atom's shortest bond.", "The values with spin–orbit coupling rest on a further run, with no atom moved and the spins started along c. All the others leave it out. A small change in an actinide's spin doesn't show that the coupling matters little.", "The moments on neptunium are the spins alone, without the orbital moment, which opposes the spin and is usually as large or larger. The real moments on neptunium, and their order, may be quite different, or they may vanish."], "caution": "Some of these results are doubtful; see the notes after them.", "structure": {"cell": {"a": 8.018, "c": 21.967}, "sites": [["Rb", "3a", 0, 0, 0], ["Rb", "3a", 0, 0, 0.4734], ["Hg", "3a", 0, 0, 0.1755], ["Np", "3a", 0, 0, 0.6674], ["Cl", "9b", 0.0206, 0.75, 0.5957], ["Cl", "9b", 0.0664, 0.3915, 0.401]], "relaxed_in": "r²SCAN+U (U = 1 eV on Np)", "starting_structure": "a calculated one from the Alexandria database"}, "values": {"magnetic_order": "ferromagnetic", "kind_of_order_is_decided_in_this_method": false, "net_moment_μB_per_formula_unit": 3.0, "magnetisation_T": 0.086, "site_moments_μB": {"Np": 2.88}, "with_spin_orbit": {"sizes_of_spin_moments_μB": {"Np": 2.73}, "net_spin_moment_μB_per_formula_unit": 2.87}, "without_it_on_the_same_k_points": {"sizes_of_spin_moments_μB": {"Np": 2.88}, "net_spin_moment_μB_per_formula_unit": 3.0}}, "ground_state": {"method": "r²SCAN+U", "program": "dft", "energy_above_hull_meV_per_atom": 103}, "notes_on_the_results": {"notes": ["The magnetic order is undecided, since the lowest states are too close to rank with confidence. One of them has opposed spins and no net moment, and the values are for another. The spins lie 8.0 Å or more apart and hardly couple, so they would be paramagnetic at all but the lowest temperatures.", "This is the lowest state found from five collinear starts. With the full k-points, and relaxed only where that promised a gain, the best other state, in which the share of Np–Np pairs that are opposed is 2/3 at 8.02 Å and 1/3 at 8.66 Å, lies within 0.1 meV per Np of it.", "The electrons with a U may settle in several states, and this is the lowest that a search found in this cell."]}}